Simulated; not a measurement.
{"material": "amorphous SiO₂/largely crystalline HfO₂ with an oxide layer of 50% Be and 50% Ra", "family": "dipole layers between amorphous silica and largely crystalline hafnia", "design": {"dopant": "Ra", "codopant": "Be", "share": 50}, "added_cations_1e14_per_cm2": {"Be": 3.63, "Ra": 3.63}, "method": "Learned potentials made this structure. NEP89 quenched the two films, and PET-MAD relaxed them, and then, with every mass set to 25 u, melted the middle of the stack at 5000 K, held it at 3200 K for 4.5 ps, cooled it to 1400 K in 9 ps and then to 100 K, and relaxed it. r²SCAN at 500 eV (PAW, Γ point, dipole correction) then relaxed it for up to 12 steps, towards 0.12 eV/Å. Atoms tagged 0 stayed where the potentials put them, and those tagged 2 moved as one body. The undoped stacks' and crystalline oxides' values were calculated beforehand in the DFT code, with the same PAW files. A threshold shift is the vacuum step of a blank, which is the same stack with a layer of HfO₂, less this stack's.", "check_against_measurements": "This method missed its check: for six elements, differences between mean shifts were 0.32 V off, where 0.25 was allowed and predicting no change gives 0.44. That supports a large change's direction, and not its size. The other quantities are unchecked. No measured shift was compared for Be. No measured shift was compared for Ra.", "limits": "There is no silicon channel, gate metal or fixed charge, and the layer was put at the interface by hand. The potentials have no explicit long-range electrostatics. PET-MAD's energies favour large dipoles more than r²SCAN's do, so it probably exaggerates differences between layers. The slab's free faces can set its gap. The melt's height is fixed by an assumed volume for each oxide, which the added thickness mostly repeats.", "note": "This is one small glass. Its step scatters from glass to glass by 0.6 to 1.2 V, depending on the layer, so only the mean of many is a prediction. A state's shares are as the DFT code divides it among the atoms, and another division would give other shares.", "zero_of_the_shifts": "The blank only adds HfO₂ to HfO₂, which should shift nothing, yet its vacuum step lies 0.26 ± 0.05 V from that of the stack with no layer, for an unknown cause. So the zero of these shifts is unsure by about that much, and those from the blank were mostly more negative than the measured ones.", "threshold_shift_of_all_cells_V": {"mean": -0.628, "standard_error": 0.077, "cells": 128, "mean_from_the_stack_with_no_layer": -0.363}, "r2SCAN": {"vacuum_step_hafnia_less_silica_eV": -1.153, "slab_gap_eV": 4.108, "highest_filled_state_shares": {"Si": 0.02, "O": 0.93, "Hf": 0.0, "Ra": 0.03, "Be": 0.02}, "lowest_empty_state_shares": {"Si": 0.0, "O": 0.42, "Hf": 0.57, "Ra": 0.0, "Be": 0.0}, "threshold_shift_V": -0.391, "largest_force_left_eV_per_angstrom": 0.081, "dopants": {"Be": {"effective_coordination_number": 3.65, "oxygen_bond_angstrom": 1.622, "share_of_its_oxygens_on_Si": 0.33, "share_of_its_oxygens_on_Hf": 0.67}, "Ra": {"effective_coordination_number": 6.53, "oxygen_bond_angstrom": 2.825, "share_of_its_oxygens_on_Si": 0.38, "share_of_its_oxygens_on_Hf": 0.69}}, "Si_O_Si_bridges": 43, "oxygens_on_one_Si": 10, "O_O_bonds": 0}, "structure_from_the_learned_potentials": {"cell_angstrom": [10.5, 10.5, 29.0], "elements": "Si O Si Si Si O O O O Si O O Si O O O O O Si O O Si O O Si Si O Si O Si O O O O Si O O Si O Si O O O Si Si O Si Si Si O Si O O O Si O O O O O O O O Si O O O O O Si O O Hf O Hf O O O O O O Hf O O O Hf Hf O Hf O O Hf Hf Hf O O Hf O Hf O O Hf Hf Hf O Hf O O O Hf O O Hf Hf Hf O O O O O O Hf O O Hf O O O O O O O O O O Hf O O Hf Hf O O O O O O O Ra O O O Ra Be Ra O Be Be Be O Ra", "tags": "0000100111000100000111001101100111011011100001101100001110011011110010002212121222122121222221112111211221222211221221211221112222211111121111111111111111111111", "positions_angstrom": [[8.664, 9.329, 6.386], [10.185, 8.838, 6.325], [7.684, 6.596, 6.239], [7.259, 2.282, 8.665], [10.24, 7.95, 12.264], [2.057, 10.131, 6.307], [5.978, 1.662, 7.871], [2.613, 5.402, 11.267], [6.463, 9.303, 12.377], [2.823, 2.355, 9.252], [9.453, 3.037, 5.392], [3.985, 9.291, 7.782], [4.941, 5.082, 6.412], [10.237, 0.008, 9.436], [10.035, 4.465, 7.641], [1.264, 8.725, 8.371], [8.048, 9.364, 7.906], [1.68, 3.224, 8.438], [7.469, 8.053, 8.706], [4.059, 0.18, 12.458], [3.784, 7.41, 10.056], [3.392, 0.107, 10.972], [6.226, 5.941, 5.896], [8.746, 0.332, 5.776], [5.235, 4.391, 9.334], [3.944, 6.328, 11.28], [8.416, 2.32, 7.55], [9.207, 0.738, 10.478], [4.123, 3.276, 9.411], [5.539, 1.998, 6.326], [4.389, 0.881, 6.055], [0.378, 6.442, 12.399], [0.046, 8.209, 10.692], [7.836, 1.361, 9.838], [3.386, 0.126, 7.096], [2.8, 1.639, 10.713], [0.366, 5.085, 10.028], [2.026, 5.938, 6.26], [8.801, 10.267, 11.668], [5.607, 10.488, 13.029], [6.742, 3.721, 9.318], [6.88, 1.986, 5.403], [7.811, 8.13, 5.638], [4.512, 8.522, 9.084], [0.859, 4.606, 8.555], [0.629, 3.977, 12.353], [10.242, 2.642, 12.405], [1.22, 8.806, 6.749], [1.036, 5.271, 11.509], [5.177, 5.335, 10.679], [9.922, 4.499, 6.012], [8.8, 5.603, 5.617], [1.813, 5.718, 7.861], [5.887, 7.891, 8.565], [7.434, 2.416, 13.689], [8.676, 3.014, 12.763], [8.081, 1.599, 14.898], [4.932, 5.23, 8.016], [3.539, 5.602, 5.794], [2.032, 9.738, 10.76], [0.49, 1.736, 13.483], [0.9, 5.006, 5.496], [4.551, 9.855, 10.095], [0.788, 9.325, 9.793], [7.775, 8.05, 10.267], [2.329, 10.016, 15.218], [4.967, 3.49, 6.102], [1.839, 7.519, 6.007], [10.133, 2.009, 10.937], [8.409, 1.913, 5.979], [7.998, 6.759, 7.854], [3.024, 1.074, 8.34], [6.233, 5.252, 22.082], [7.345, 3.502, 21.791], [8.958, 1.829, 16.768], [10.066, 10.5, 21.594], [0.644, 9.128, 19.864], [7.676, 1.753, 23.605], [0.03, 2.778, 17.872], [4.867, 1.75, 23.557], [10.065, 3.495, 21.59], [3.569, 10.499, 23.18], [2.368, 10.085, 17.819], [2.097, 10.499, 21.788], [7.347, 0.004, 21.792], [2.894, 0.16, 19.584], [0.982, 1.749, 22.071], [6.364, 5.191, 19.83], [0.983, 8.75, 22.073], [2.425, 8.75, 23.603], [2.424, 1.752, 23.597], [8.821, 3.5, 23.178], [0.983, 5.248, 22.072], [1.722, 3.403, 18.783], [7.64, 8.872, 17.861], [5.292, 3.959, 17.401], [6.234, 8.754, 22.08], [10.0, 0.281, 15.96], [9.654, 8.612, 18.507], [0.081, 8.286, 16.795], [4.817, 0.002, 21.598], [2.98, 6.761, 19.785], [3.653, 5.632, 17.003], [8.82, 0.002, 23.18], [7.678, 5.251, 23.608], [6.952, 0.087, 19.064], [10.119, 1.75, 23.55], [4.868, 5.251, 23.556], [2.095, 7.0, 21.79], [6.231, 1.753, 22.081], [4.889, 10.294, 18.612], [3.461, 2.211, 19.106], [3.57, 6.999, 23.182], [3.567, 3.5, 23.181], [2.018, 8.525, 16.6], [10.064, 6.998, 21.59], [4.867, 8.749, 23.553], [4.79, 5.473, 15.283], [2.424, 5.249, 23.602], [8.182, 3.694, 16.73], [2.429, 4.109, 17.049], [8.823, 7.0, 23.181], [7.677, 8.756, 23.607], [6.318, 1.905, 19.919], [5.109, 3.532, 19.423], [1.189, 5.095, 19.891], [4.816, 7.0, 21.597], [10.119, 5.248, 23.547], [4.816, 3.5, 21.598], [2.096, 3.501, 21.785], [10.119, 8.745, 23.549], [7.217, 1.106, 17.408], [3.413, 8.728, 20.04], [9.122, 0.093, 19.097], [7.023, 6.38, 16.826], [0.656, 0.049, 14.421], [4.737, 7.244, 18.434], [7.345, 7.003, 21.797], [6.828, 7.069, 18.697], [6.589, 4.634, 16.01], [5.517, 10.168, 14.618], [6.261, 8.703, 19.957], [1.104, 1.398, 19.941], [0.364, 8.928, 13.372], [4.257, 6.711, 12.804], [3.048, 7.099, 15.514], [6.352, 1.487, 12.896], [7.725, 5.611, 11.623], [6.719, 3.806, 14.159], [2.242, 6.956, 17.979], [8.664, 7.816, 12.631], [4.372, 1.213, 16.228], [7.811, 9.007, 11.62], [7.748, 8.958, 15.074], [3.655, 4.948, 19.234], [4.022, 6.516, 14.36], [4.783, 8.781, 19.202], [10.418, 0.171, 20.017], [8.821, 6.931, 19.092], [8.959, 4.343, 19.34]]}, "structure_after_r2SCAN": {"cell_angstrom": [10.5, 10.5, 29.0], "elements": "Si O Si Si Si O O O O Si O O Si O O O O O Si O O Si O O Si Si O Si O Si O O O O Si O O Si O Si O O O Si Si O Si Si Si O Si O O O Si O O O O O O O O Si O O O O O Si O O Hf O Hf O O O O O O Hf O O O Hf Hf O Hf O O Hf Hf Hf O O Hf O Hf O O Hf Hf Hf O Hf O O O Hf O O Hf Hf Hf O O O O O O Hf O O Hf O O O O O O O O O O Hf O O Hf Hf O O O O O O O Ra O O O Ra Be Ra O Be Be Be O Ra", "tags": "0000100111000100000111001101100111011011100001101100001110011011110010002212121222122121222221112111211221222211221221211221112222211111121111111111111111111111", "positions_angstrom": [[8.664, 9.329, 6.386], [10.185, 8.838, 6.325], [7.684, 6.596, 6.239], [7.259, 2.282, 8.665], [10.192, 7.775, 12.247], [2.057, 10.131, 6.307], [5.978, 1.662, 7.871], [2.601, 5.469, 11.203], [6.502, 9.369, 12.312], [2.816, 2.354, 9.249], [9.453, 3.037, 5.392], [3.985, 9.291, 7.782], [4.941, 5.082, 6.412], [10.193, -0.13, 9.394], [10.035, 4.465, 7.641], [1.264, 8.725, 8.371], [8.048, 9.364, 7.906], [1.68, 3.224, 8.438], [7.469, 8.053, 8.706], [4.137, 0.272, 12.404], [3.782, 7.411, 10.026], [3.397, 0.124, 10.968], [6.226, 5.941, 5.896], [8.746, 0.332, 5.776], [5.231, 4.38, 9.325], [3.974, 6.327, 11.235], [8.416, 2.32, 7.55], [9.235, 0.68, 10.436], [4.133, 3.253, 9.398], [5.539, 1.998, 6.326], [4.389, 0.881, 6.055], [0.204, 6.21, 12.384], [0.141, 8.084, 10.716], [7.867, 1.365, 9.833], [3.386, 0.126, 7.096], [2.778, 1.647, 10.705], [0.33, 5.03, 10.023], [2.026, 5.938, 6.26], [8.885, 10.226, 11.659], [5.702, 10.595, 12.95], [6.748, 3.724, 9.293], [6.88, 1.986, 5.403], [7.811, 8.13, 5.638], [4.512, 8.522, 9.084], [0.859, 4.606, 8.555], [0.914, 3.789, 12.243], [10.432, 2.519, 12.27], [1.22, 8.806, 6.749], [1.059, 5.182, 11.48], [5.188, 5.327, 10.65], [9.922, 4.499, 6.012], [8.8, 5.603, 5.617], [1.813, 5.718, 7.861], [5.887, 7.891, 8.565], [7.626, 2.422, 13.509], [8.886, 2.984, 12.582], [8.304, 1.597, 14.692], [4.932, 5.23, 8.016], [3.539, 5.602, 5.794], [2.022, 9.753, 10.782], [0.614, 1.554, 13.337], [0.9, 5.006, 5.496], [4.531, 9.857, 10.078], [0.796, 9.261, 9.818], [7.811, 8.046, 10.242], [2.312, 9.834, 15.046], [4.967, 3.49, 6.102], [1.839, 7.519, 6.007], [10.264, 1.906, 10.796], [8.409, 1.913, 5.979], [7.998, 6.759, 7.854], [3.024, 1.074, 8.34], [6.3, 5.047, 21.879], [7.411, 3.297, 21.589], [9.01, 1.689, 16.607], [10.132, 10.294, 21.391], [0.695, 8.925, 19.664], [7.742, 1.548, 23.403], [0.108, 2.602, 17.708], [4.933, 1.544, 23.355], [10.132, 3.29, 21.387], [3.635, 10.294, 22.978], [2.402, 9.859, 17.637], [2.163, 10.293, 21.586], [7.413, -0.201, 21.589], [2.962, -0.056, 19.381], [1.048, 1.544, 21.868], [6.416, 5.003, 19.63], [1.05, 8.544, 21.871], [2.491, 8.545, 23.4], [2.49, 1.547, 23.394], [8.887, 3.294, 22.976], [1.049, 5.043, 21.869], [1.787, 3.214, 18.617], [7.672, 8.692, 17.679], [5.327, 3.773, 17.199], [6.3, 8.548, 21.877], [10.04, 0.094, 15.856], [9.682, 8.446, 18.308], [0.101, 8.062, 16.607], [4.884, -0.203, 21.395], [3.009, 6.552, 19.582], [3.709, 5.429, 16.826], [8.887, -0.204, 22.978], [7.744, 5.045, 23.405], [6.978, -0.095, 18.824], [10.185, 1.545, 23.347], [4.934, 5.046, 23.354], [2.162, 6.794, 21.587], [6.297, 1.547, 21.878], [4.928, 10.087, 18.42], [3.522, 2.015, 18.915], [3.636, 6.793, 22.979], [3.633, 3.294, 22.978], [2.025, 8.314, 16.408], [10.13, 6.793, 21.387], [4.933, 8.544, 23.35], [4.831, 5.273, 15.099], [2.49, 5.044, 23.4], [8.177, 3.534, 16.682], [2.484, 3.896, 16.872], [8.889, 6.795, 22.979], [7.743, 8.551, 23.404], [6.388, 1.717, 19.714], [5.187, 3.341, 19.202], [1.274, 4.933, 19.713], [4.882, 6.795, 21.394], [10.185, 5.042, 23.344], [4.882, 3.294, 21.395], [2.162, 3.296, 21.582], [10.185, 8.54, 23.347], [7.288, 0.892, 17.176], [3.466, 8.518, 19.847], [9.158, -0.093, 18.94], [7.069, 6.246, 16.606], [0.637, -0.138, 14.285], [4.787, 7.038, 18.226], [7.412, 6.798, 21.594], [6.879, 6.902, 18.497], [6.667, 4.495, 15.852], [5.616, 10.381, 14.54], [6.295, 8.5, 19.764], [1.166, 1.179, 19.75], [0.358, 8.659, 13.395], [4.305, 6.7, 12.745], [3.104, 6.919, 15.359], [6.503, 1.56, 12.706], [7.834, 5.439, 11.51], [6.988, 3.86, 13.954], [2.278, 6.752, 17.786], [8.612, 7.733, 12.561], [4.117, 1.147, 16.102], [7.841, 8.961, 11.603], [7.71, 8.893, 14.973], [3.716, 4.748, 19.039], [4.077, 6.362, 14.244], [4.828, 8.58, 19.004], [10.478, -0.04, 19.822], [8.855, 6.788, 18.926], [9.017, 4.215, 19.201]]}, "run_times": ["melt and quench of 2 cells with the learned potential PET-MAD, 64 runs (160 atoms): 2,158 to 6,108 s each on 4 vCPUs (AMD EPYC, Intel Xeon).", "r²SCAN relaxation, 128 runs (160 atoms): 242 to 1,417 s each on 16 vCPUs (AMD EPYC, Intel Xeon).", "HSE06 single point, 4 runs (160 atoms): 644 to 973 s each on 16 vCPUs (AMD EPYC, Intel Xeon)."]}